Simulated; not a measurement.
{"formula": "Pd(NO3)2", "space_group": "P2_1/c", "property": "barrier to an ion's migration", "of": {"ion": "Pd", "charge": 2, "mechanism": "vacancy", "path": "the easiest"}, "method": {"name": "HSE06 in a supercell, on paths from nudged elastic bands in the learned potential PET-MAD", "program": "The DFT code, with UPET 0.3.1 and ASE 3.30 for the paths", "known_error": "In our tests on 21 barriers of charged defects in insulators, nearly all of them vacancies, HSE06 missed the measured one by 0.16 eV on average and was too low in 17, where r²SCAN missed by 0.13 eV."}, "notes": ["The barrier is the least energy, above the lowest form of one isolated vacancy, at which the hops that were found join into an endless path. The energy to make the vacancy, its binding to other defects, and zero-point motion are left out.", "The potential's own figures and the size corrections come from structures that the learned potential PET-MAD relaxed and DFT didn't. The potential was trained on r²SCAN, and has no notion of charge.", "Each energy has its own size correction, for the strain between the defect and its periodic copies, which the potential finds in a cell of 288 atoms. By a sum over point charges, the charge's interaction with its copies makes the barrier too high by about 1.3 eV divided by the static permittivity, which wasn't calculated.", "HSE06 samples the supercell's whole zone with one special k-point.", "The search follows a limited number of forms and hops, and can miss a lower path.", "Fixed settings of the search for hops, unless a run says otherwise: BFGS relaxes the defect's forms to 0.015 eV/Å or for 150 steps, whichever comes first. Each hop is first relaxed halfway along, in up to 5 of the roomiest ways past the atoms in between. Only hops that may bear on a barrier, and a few more, get a band, by one of those ways. Another way gets one only if its middle lies below that band's top, so a lower way can be missed. A band starts with 5 to 9 images between its ends, and has springs of 1 eV/Å² and the improved tangent. FIRE moves it to 0.3 eV/Å or for 25 steps, and then, with its top image climbing and looser limits for the others, to 0.04 eV/Å or for 80 steps. A band that passes a resting place is split there. A top image that hasn't settled is then moved on its own, by BFGS. A hop is given up if its ends relax to other places, if over 0.12 eV/Å is left on its top image, or if an atom jumps over 2.2 Å between images. In a larger cell BFGS relaxes each form and saddle to 0.01 eV/Å or for 110 steps, with a saddle kept from moving along its unstable mode, or along its band if none is found. It counts as lost there if its fastest atom's distance to one of its 4 nearest neighbours changes by over 0.3 Å. Any band still running 120 minutes into the search is stopped, and so is any relaxation at 180 minutes.", "Fixed settings of the denser bands in PET-MAD: up to 12 hops that still have no saddle, and may decide the easiest path or the barrier that was asked for, get such bands from two starts, and keep the lower. Those have 7 to 35 images between their ends, whatever number the run has set, and springs of 5 eV/Å². FIRE moves them whole for up to 250 steps, and only then do their top images climb, by BFGS. They are given up 220 minutes into the search, and in this potential the search's other two limits on time are 180 minutes longer than usual.", "Fixed settings of DFT's correction of a hop: it takes up to 10 quasi-Newton steps, which start from the potential's force constants and move no atom over 0.2 Å. They end once the next is predicted to change the energy by under 0.02 eV, or 0.06 after the last that is allowed, and that change is added. A saddle whose first forces reach 0.15 eV/Å (rms) is also tested by a step off it, if any step is left. HSE06 takes its own such steps after the semilocal functional's, from that one's geometry and force constants wherever it has settled the cell.", "The remaining notes are on the crystal's structure and ground state.", "In our tests on compounds of Rh, Ir, Pd, Pt or Au with oxygen or a halogen, the gap in r²SCAN+rVV10 was typically 30 to 50% narrower than HSE06's, which may itself be too wide."], "caution": "Some of these results are doubtful; see the notes after them.", "values": {"barrier_eV": 1.5, "path_crosses_the_crystal": "along a", "hops_calculated_in_DFT": [{"between": "two Pd sites", "length_Å": 4.61, "direction": "along a", "saddle_above_the_lowest_form_eV": 1.5}], "neighbours_of_the_moving_ion": {"at_the_limiting_saddle": "3 O at 1.95 to 2.11 Å, 2 more O at 2.31 to 2.60 Å and 3 N at 2.64 to 2.92 Å", "nearest_other_atom_there": "O at 2.91 Å", "nearest_O_when_it_is_on_its_lattice_site": "4 at 2.02 Å"}, "size_correction_in_the_barrier_eV": 0.01, "by_the_learned_potential_alone": {"barrier_eV": 1.47, "energies_along_the_limiting_hop_without_size_correction_eV": [0.0, 0.27, 0.54, 0.37, 0.39, 0.7, 0.91, 0.92, 0.88, 0.96, 1.02, 1.13, 1.2, 1.25, 1.45, 1.24, 1.06, 1.08, 1.33, 1.45, 1.22, 1.2, 1.3, 0.83, 0.92, 0.98, 0.89, 0.93, 0.88, 0.5, 0.54, 0.36, 0.36, 0.43, 0.67, 0.19, 0.0], "limiting_hop_bows_by_Å": 0.7}}, "structure": {"cell": {"a": 4.61, "b": 5.93, "c": 8.138, "beta": 108.53}, "sites": [["Pd", "2a", 0, 0, 0], ["N", "4e", 0.2939, 0.1848, 0.328], ["O", "4e", 0.031, 0.1935, 0.2099], ["O", "4e", 0.3315, 0.1919, 0.9614], ["O", "4e", 0.5015, 0.0684, 0.3171]], "relaxed_in": "r²SCAN+rVV10", "starting_structure": "a calculated one from the Materials Project"}, "ground_state": {"method": "r²SCAN+rVV10", "program": "dft", "energy_above_hull_meV_per_atom": 0, "magnetic_order": "none"}, "notes_on_the_results": {"notes": ["The supercell has 72 atoms and repeats every 10.1 Å, with the crystal's lattice held. The vacancy is made by removing Pd²⁺, against a uniform background charge, so no polaron goes with it. The lattice is r²SCAN+rVV10's, and HSE06's own could give another barrier. Nothing is added to HSE06 for the dispersion forces that the ground state's method has. The potential has no notion of charge, so its own energies may be those of another charge.", "In the potential, and before any correction for the cell's size, the limiting hop has a resting place on the way, 0.40 eV below the saddle.", "For comparison, r²SCAN+rVV10 by the DFT code puts the limiting saddle 1.57 eV above the same form of the vacancy, with the same correction for the cell's size, where HSE06 has 1.50.", "The vacancy and the saddle were both started with a spin, and ended with none.", "On the vacancy as r²SCAN+rVV10 had relaxed it, HSE06 found forces of 0.83 eV/Å (rms), and took 1 step, which moved atoms by up to 0.10 Å. On the saddle as r²SCAN+rVV10 had relaxed it, HSE06 found forces of 0.84 eV/Å (rms), and took 1 step, which moved atoms by up to 0.07 Å.", "Of 4 candidate hops, the potential has a finished band for 2. With no correction for the cell's size, it has the limiting hop's top at 1.45 eV. The lowest hop that this calculation left to the potential is one of 5.93 Å along b, with its top at 2.42 eV. Those with no finished band include one of 5.89 Å along ⟨211⟩, whose roughly relaxed middle lies at 2.32 eV.", "For such a defect a potential can be much farther from DFT than for a simple ion in a salt. To the potential this lattice is squeezed, with a mean pressure of 1.5 GPa, which can shift its own values.", "In the supercell the potential has 1.45 eV for the saddle that limits its own easiest path, and on the same structures, with no atom moved, a second potential, PET-OMat, has 1.67 eV."]}, "run_times": {"this_property": ["HSE06 single point, 6 runs: from 6 s (18 atoms, 24 k-points) to 2.1 min (71 atoms, 1 k-point, spin-polarised, charged cell) on 16 vCPUs (AMD EPYC), summing to 7.3 min.", "r²SCAN+rVV10 single point (18 atoms, 24 k-points): 8 s on 4 vCPUs (AMD EPYC).", "r²SCAN+rVV10 single point, 3 runs (71 atoms, 1 k-point, spin-polarised, charged cell): 13 to 15 s each on 16 vCPUs (AMD EPYC), summing to 41 s.", "The learned potential PET-MAD, relaxations and nudged elastic bands for a vacancy's hops, then single points of the smaller cell in PET-OMat (71 atoms, at least 2 paths, minima and saddles relaxed again with 287 atoms): 1.9 h on 16 vCPUs (Intel Xeon).", "The learned potential PET-MAD, finite-difference Hessian to precondition DFT's steps, 2 runs (71 atoms): 69 to 73 s each on 4 vCPUs (AMD EPYC).", "r²SCAN+rVV10 single point, 2 runs (71 atoms, 1 k-point, spin-polarised, charged cell): 13 to 17 s each on 16 vCPUs (AMD EPYC).", "Together these used 32 vCPU-hours."]}}